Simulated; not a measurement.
{"formula": "La2Ir3CuSn4", "space_group": "P-4m2", "property": "optical response and colour of a metal", "method": {"name": "r²SCAN", "program": "dft", "known_error": "In our tests on 21 metals, its reflectance near 633 nm missed the measured one by 4 percentage points in the median, but by 19 to 28 in copper, TiN and AuAl₂, and in an earlier test by 38 in VN."}, "notes": ["The spectrum is that of independent particles, without local fields or spin–orbit coupling. The free electrons' damping isn't calculated, but taken as 0.1 eV. The transitions between bands are smeared by 0.1 eV, and their lifetimes, which would smooth peaks and dips, are left out.", "A reflectance is a flat surface's at normal incidence, and the colour is that of its mirror reflection in daylight. They and ε are means over polarisations. The film is free-standing and has that mean ε, and the sunlight is AM1.5G. The sphere is far smaller than the wavelength, and a value for a range is a mean over photon energy.", "r²SCAN misplaces the f levels of La, so the transitions from or to them are unreliable.", "The lowest plasmon is taken as the first energy at which ε₁ rises through zero with an ε₂ under 2, or under 5 if that zero is sharp. The strongest peak of energy loss can lie far higher. Over 8 eV ε₁ often grazes zero, so the plasmon can be many eV wide, and another zero could have counted. Its energy hasn't been tested against measurement."], "values": {"unscreened_plasma_energy_of_free_electrons_eV": 3.81, "least_unscreened_plasma_energy_over_polarisations_eV": 2.04, "polarisation_of_plasmon_and_onset": "across c", "lowest_plasmon_eV": 14.21, "interband_onset_eV": null, "reflectance_percent": {"450 nm": 42, "550 nm": 46, "633 nm": 51, "650 nm": 52}, "permittivity_at_633_nm": {"ε1": -2.4, "ε2": 14}, "interband_ε2": {"0.5 eV": 73, "0.75 eV": 56, "1 eV": 34, "1.25 eV": 26, "1.5 eV": 15, "2 eV": 13, "3 eV": 8.9, "5 eV": 8.8}, "plasmonic_quality_−ε1/ε2_at_633_nm": 0.18, "colour_CIELAB": {"L*": 74, "a*": 3, "b*": 6, "C*": 6}, "sunlight_absorbed_by_an_opaque_piece_percent": 43, "daylight_through_a_10_nm_film_percent": 36, "width_of_hyperbolic_range_eV": 0.0, "absorption_of_a_small_sphere_in_water_um2_per_um3": {"400 to 700 nm": 22, "700 to 1350 nm": 7.0}, "mean_interband_ε2_from_800_to_2500_nm": 39}, "structure": {"cell": {"a": 4.534, "c": 10.713}, "sites": [["La", "2g", 0, 0.5, 0.2494], ["Ir", "1a", 0, 0, 0], ["Ir", "2g", 0, 0.5, 0.6311], ["Cu", "1b", 0.5, 0.5, 0], ["Sn", "1c", 0.5, 0.5, 0.5], ["Sn", "1d", 0, 0, 0.5], ["Sn", "2g", 0, 0.5, 0.8733]], "relaxed_in": "r²SCAN", "starting_structure": "a calculated one from the Alexandria database"}, "ground_state": {"method": "r²SCAN", "program": "dft", "energy_above_hull_meV_per_atom": 36, "magnetic_order": "none"}, "notes_on_the_results": {"notes": ["The free electrons' plasma energy is 3.81 eV (4.4 across c and 2.0 along c). The plasmon is given for light polarised across c, where the crystal conducts best. That polarisation's ε₁ first rises through zero at 2.29 eV, but with an ε₂ of 11 that is too damped to count as a plasmon. The lowest zero that is sharp, or has little loss, is the plasmon at 14.21 eV.", "For light polarised across c, the ε₂ of the transitions between bands is already over 1 at 0.3 eV, the lowest energy that is looked at, so no onset is given. A clear window, in which it stays under 1 just above the plasmon, is looked for only where the plasmon lies under 5 eV.", "At 633 nm, depending on the polarisation, it reflects 51% across c and 53% along c, a contrast of 3 points by the unrounded values.", "The absorption of a small sphere of it in water has no strong, clear peak between 0.5 and 5 eV, but rises to 51 μm² per μm³ by 5 eV. The sphere's plasmon needs ε₁ near −3.5 and a small ε₂.", "From 5.53 eV to 6.42 eV, ε₁ is negative for one polarisation and positive for another, and that is the widest of several such stretches. But to count as hyperbolic it has to be larger in size than ε₂ in both, and no such range is 0.05 eV wide. Within that stretch it comes nearest at 5.96 eV, where ε is 0.72 + 7.0i across c and −0.65 + 6.5i along c."]}, "run_times": {"this_property": ["r²SCAN single point with independent-particle optics (10 atoms, 256 k-points, 128-point k-mesh for the optics, 180 bands, k·p interpolation between the k-points): 2.0 min on 4 vCPUs (AMD EPYC)."]}}